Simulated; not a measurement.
{"title": "HF breaking the Si–Ge dimer bond of (*GeH)(*Si)₂SiH, on Si₀.₅Ge₀.₅(100)-(2×1), with one H on each dimer atom, at site 6", "sort": "cleavage of a dimer bond", "process": "chemical etching, by neutral molecules or atoms in a vacuum, with no ions, light or solvent", "equation": "(*GeH)(*Si)₂SiH + HF(g) → (*Si)₂SiHF + *GeH₂", "notation": "A star marks an atom that is bound to the rest of the solid, a dot a dangling bond, and (g) one molecule or atom in the gas.", "surface": "Si₀.₅Ge₀.₅(100)-(2×1), with one H on each dimer atom.", "molecules": ["HF, hydrogen fluoride"], "series": [{"series": "A molecule breaks one of a surface atom's bonds (the proton's relay: none; the surface: Si₀.₅Ge₀.₅(100)-(2×1), with one H on each dimer atom; the site: 6; the bond: to *GeH (a dimer bond); the atom's end groups: H; the atom's bonds to the solid: 3)", "what_changes": "the etchant", "here": "HF"}, {"series": "A molecule breaks one of a surface atom's bonds (the etchant: HF; the proton's relay: none; the surface: Si₀.₅Ge₀.₅(100)-(2×1), with one H on each dimer atom; the site: 6; the atom's end groups: H; the atom's bonds to the solid: 3; the kind of bond: one to the solid)", "what_changes": "the bond", "here": "to *GeH (a dimer bond)"}, {"series": "A molecule breaks one of a surface atom's bonds (the etchant: HF; the proton's relay: none; the surface: Si₀.₅Ge₀.₅(100)-(2×1), with one H on each dimer atom; the site: 6; the bond: to *GeH (a dimer bond); the atom's bonds to the solid: 3)", "what_changes": "the atom's end groups", "here": "H"}, {"series": "A molecule breaks one of a surface atom's bonds (the etchant: HF; the proton's relay: none; the atom's end groups: H; the atom's bonds to the solid: 3; the kind of bond: one to the solid)", "what_changes": "the surface and its site, and where an atom has unlike bonds the one that breaks", "here": "Si₀.₅Ge₀.₅(100)-(2×1), with one H on each dimer atom; site 6; (*GeH)(*Si)₂SiH; bond to *GeH (a dimer bond)"}], "method": {"slab": "The slab was cut from the bulk crystal, with 7 atomic layers and an H-capped back. The lowest 2 layers and their H are held. For this record DFT relaxed all but the 32 held atoms of the slab's 80 (Ge₂₈Si₂₈H₂₄), in a periodic cell of 11.07 by 11.07 Å at 90° (1.22 nm²) that is 25 Å high. The cell's sides and the held atoms' places were set beforehand, with our DFT code, another plane-wave PAW code.", "dft": "Plane-wave PAW DFT in VASP 6.6.1, with a cutoff of 500 eV, a 2×2 mesh of k-points shifted from Γ by 0.5 and 0.5 of a step, Gaussian smearing of 0.01 eV and a dipole correction. Each gas is one molecule in a box, at the same cutoff. The PAW datasets are VASP's F_GW_new, Ge_GW, Ge_d, H_GW and Si, whose projectors are applied in real space on slabs. Of an element's two, the one with the d shell as valence is for its atoms in the bonds that the search named, those that leave, those bound to N, O or F before the step, and a gas's. Structures were converged on r²SCAN+rVV10's own forces, to 0.03 eV/Å unless a doubt says otherwise, by our optimiser, in which a learned potential only chooses the next point. Each energy is then a single point from a fresh start, with its total moment held at a whole number. Where a closed shell on a slab had orbitals that polarise easily, or a narrow gap, a start with opposed moments was tried too, and a triplet if that won, if the gap was narrow or, in r²SCAN+rVV10, if one atom had filled and empty levels close together. A molecule with a small gap was tried at other total moments. Other methods began from r²SCAN+rVV10's moments, and on a slab kept an open shell's total. The lowest state is given, and that search can miss a lower one. The values in HSE06-D3(BJ), rev-vdW-DF2 and RPBE are such single points on r²SCAN+rVV10's structures, and not those methods' own minima or saddles. RPBE has no dispersion term, so can put a state that dispersion binds, as it does a large adsorbed molecule, far too high. Short launches in RPBE start each run, seed its spins, and print the charges of r²SCAN+rVV10's orbitals, which they then hold still. Their energies and forces, of which VASP can warn, aren't used. HSE06's exact exchange is on VASP's coarser grid (PRECFOCK = Fast), which by an estimate puts about 1% of such cases off by 0.02 to 0.05 eV, or over 10% of a small value.", "search": "Paths were searched with the potential PET-MAD (PET-MAD-S 1.6, learned from r²SCAN without spin), with D3(BJ) added. From 1 choice of reacting atoms it relaxed 109 poses with the bonds half made, tried to climb from 15 of them to saddles, and drove the bonds from 10 other starts, and found 22 paths, repeats included. 2 of the lowest paths were then tried in DFT. The record gives one that runs downhill from the gas if there is one, and otherwise the lowest, preferring those without side reactions. Each saddle has a negative curvature in DFT, and was followed down on both sides. A lower path, or another reaction altogether, may exist. Any barrier between the gas and the path's start wasn't searched for in DFT. Beside those counts, a second search from 30 new starts, with another learned potential, offered DFT one further path. The lowest product was also sought by a second search, from new starts. DFT also relaxed an adsorbed form that an earlier search had met on this surface, for this step or another. That gave the adsorbed complex.", "clusters": "A value “on a cluster” is the slab's in HSE06-D3(BJ), plus the named method's less HSE06-D3(BJ)'s on H15FGe3Si6, which is cut from each structure around the reacting atoms, with H on its 12 cut bonds. A gas is its own cluster. Those runs are PySCF's, all-electron and scalar-relativistic (X2C), with density fitting and no counterpoise correction. The functionals are in x2c-TZVPPall with added diffuse functions, and the VV10 and rVV10 terms are evaluated on densities that were converged without them. Whatever the cluster leaves out, such as most of a molecule's binding by dispersion, stays the hybrid's. As a test of the cut, the change from r²SCAN+rVV10 to HSE06-D3(BJ) in the barrier differs by 0.02 eV between cluster and slab, or 1% of that value. In six steps of deposition, ωB97M-V's values on a cluster lay a mean 0.07 eV (6%) from its values on the whole slab in our DFT code, mostly binding more, and 0.19 eV (25%) for one adsorption.", "zero_point_terms": "They are harmonic, from the vibrations of 10 atoms at and around the reacting bonds, with all the others held. DFT's are from central differences of 0.03 Å, which soften the turning of an X–H, so that a free H₂'s or HF's reads up to about 200i cm⁻¹. "}, "known_errors": ["Where 17 saddles from the same search were set against experiments, mostly for small molecules on silicon and metals, r²SCAN+rVV10's energy from the gas was off by 0.38 eV on average (70% of their mean size), and too low in 16. Against seven measured activation energies of eliminations from silanes, halodisilanes and germanes in the gas, r²SCAN+rVV10 with zero-point terms was off by 0.18 eV on average (8%), and missed our mark on the changes between like reactions (0.28 eV off, or about 100% of their mean size). On those molecules ωB97M-V (7%) and CCSD(T) (5%) met our marks. The highest step of one atom's removal didn't predict the measured activation energies of eight whole etches of Si and SiO₂, and missed our mark. Three of those, all by halogens or their atoms, had a stage for which no path to a stable product was found, and the other five were off by 0.8 eV on average (about 80%). These checks, and any counts of repeated searches, are from calculations in our DFT code, another code. The quickest 26 of 28 steps that were searched afresh in both codes had the same sort of outcome, though in one a search found only a part of the path. Their r²SCAN+rVV10 barriers and other energies differed by a mean 0.018 eV (under 2%), and by at most 0.05 eV but for two reaction energies (0.13 and 0.28 eV), whose searches probably found different products. The other 2 weren't compared.", "In a random 44 steps with a whole barrier, a harder search from another seed moved that by a mean 0.04 eV (3%), and lowered no highest saddle by over 0.05 eV, but in two it found only a barrier 0.3 or 0.5 eV (5 or 48%) higher. Of eight with a partial or stray path, it lowered one by 1.05 eV (75% of those barriers' mean). Of 11 with no barrier, it gave a saddle in one. ", "Energies are electronic ones, extrapolated to no smearing, with no zero-point, thermal or entropy terms and no spin–orbit coupling. They hold for this slab and coverage, and the slab's size wasn't varied for this case."], "doubts": ["The alloy is one random arrangement, with each layer half Ge and every dimer Si–Ge, whereas Ge gathers at a real face."], "reacting_bonds": {"mechanism_searched": "The reacting Si atom gains F, and the Ge atom from which it parts gains H.", "site_and_mechanism": "directly", "bonds_to_form": ["Si55–F81", "Ge54–H82"], "bonds_to_break": ["F81–H82", "Si55–Ge54"]}, "outcome": "One saddle was found on the path.", "values": [{"quantity": "barrier", "definition": "The energy of the saddle less that of the adsorbed complex. The path itself starts 0.05 eV above the latter, and no barrier between those two was calculated.", "eV": {"r²SCAN+rVV10": 1.45, "HSE06-D3(BJ)": 1.53, "rev-vdW-DF2": 1.32, "RPBE": 1.4, "ωB97M-V on a cluster": 1.57}, "agreement": "The slab's 3 methods with dispersion span 0.21 eV, or 14% of r²SCAN+rVV10's value.", "zero_point_term_to_add_eV": {"r²SCAN+rVV10": -0.06}}, {"quantity": "saddle's energy from the gas", "definition": "The energy of the saddle less that of the reactants apart. It's negative where the saddle lies below the gas's level.", "eV": {"r²SCAN+rVV10": 1.21, "HSE06-D3(BJ)": 1.34, "rev-vdW-DF2": 1.11, "RPBE": 1.42, "ωB97M-V on a cluster": 1.37}, "agreement": "The slab's 3 methods with dispersion agree on the sign, and span 0.23 eV, or 19% of r²SCAN+rVV10's value. RPBE, without dispersion, has the same sign as r²SCAN+rVV10.", "zero_point_term_to_add_eV": {"r²SCAN+rVV10": -0.02}}, {"quantity": "reverse barrier", "definition": "The energy of the saddle less that of the path's end.", "eV": {"r²SCAN+rVV10": 2.38, "HSE06-D3(BJ)": 2.36, "rev-vdW-DF2": 2.18, "RPBE": 2.14, "ωB97M-V on a cluster": 2.56}, "agreement": "The slab's 3 methods with dispersion span 0.20 eV, or 8% of r²SCAN+rVV10's value.", "zero_point_term_to_add_eV": {"r²SCAN+rVV10": -0.04}}, {"quantity": "adsorption energy", "definition": "The energy of the adsorbed complex less that of the reactants apart. It's negative where the gas binds, before it reacts. Only places near the reacting sites were searched.", "eV": {"r²SCAN+rVV10": -0.24, "HSE06-D3(BJ)": -0.2, "rev-vdW-DF2": -0.21, "RPBE": 0.02, "ωB97M-V on a cluster": -0.2}, "agreement": "The slab's 3 methods with dispersion agree on the sign, and span 0.04 eV, or 17% of r²SCAN+rVV10's value.", "zero_point_term_to_add_eV": {"r²SCAN+rVV10": 0.05}}, {"quantity": "reaction energy", "definition": "The energy of the path's end less that of the reactants apart. It's negative where the step releases energy. The product is the minimum in which this path ends, and may not be the lowest.", "eV": {"r²SCAN+rVV10": -1.17, "HSE06-D3(BJ)": -1.02, "rev-vdW-DF2": -1.07, "RPBE": -0.72, "ωB97M-V on a cluster": -1.2}, "agreement": "The slab's 3 methods with dispersion agree on the sign, and span 0.15 eV, or 13% of r²SCAN+rVV10's value. RPBE, without dispersion, has the same sign as r²SCAN+rVV10.", "zero_point_term_to_add_eV": {"r²SCAN+rVV10": 0.03}}], "rate_constants": {"about": "log₁₀ of rates in s⁻¹ over one saddle at one site, by harmonic transition-state theory. Each takes its method's energies, and r²SCAN+rVV10's quantum vibrations of the atoms that the zero-point terms cover, with those under 50 cm⁻¹ raised to that. The spread is that of the methods with dispersion. It isn't the whole error, since tunnelling, other paths, anharmonic motion and the other atoms' entropy are left out. None is given where a barrier is too low for the theory, or from a molecule that the method binds by under 3kT. They haven't been checked against measurements, and aren't rates of growth or etching.", "tables": [{"of": "From the gas over the saddle. It's for a free site and an ideal gas at 1 Torr, and holds while adsorbed molecules mostly desorb again. None is given where they would mostly fill the site.", "rates": [{"celsius": 25, "log10_per_second": {"r²SCAN+rVV10": -16.6, "HSE06-D3(BJ)": -18.7, "rev-vdW-DF2": -14.8, "RPBE": -20.1, "ωB97M-V on a cluster": -19.3}, "spread_in_decades": 4.5}, {"celsius": 250, "log10_per_second": {"r²SCAN+rVV10": -8.0, "HSE06-D3(BJ)": -9.2, "rev-vdW-DF2": -6.9, "RPBE": -9.9, "ωB97M-V on a cluster": -9.5}, "spread_in_decades": 2.6}, {"celsius": 600, "log10_per_second": {"r²SCAN+rVV10": -3.3, "HSE06-D3(BJ)": -4.0, "rev-vdW-DF2": -2.6, "RPBE": -4.4, "ωB97M-V on a cluster": -4.2}, "spread_in_decades": 1.6}]}, {"of": "From the adsorbed complex over the saddle. The molecule can desorb instead, so this doesn't rank gases by how readily they react.", "rates": [{"celsius": 25, "log10_per_second": {"r²SCAN+rVV10": -11.2, "HSE06-D3(BJ)": -12.6, "rev-vdW-DF2": -9.0, "RPBE": null, "ωB97M-V on a cluster": -13.2}, "spread_in_decades": 4.2}, {"celsius": 250, "log10_per_second": {"r²SCAN+rVV10": -1.1, "HSE06-D3(BJ)": -1.9, "rev-vdW-DF2": 0.1, "RPBE": null, "ωB97M-V on a cluster": -2.2}, "spread_in_decades": 2.3}]}, {"of": "Backwards from the path's end over the saddle.", "rates": [{"celsius": 25, "log10_per_second": {"r²SCAN+rVV10": -26.9, "HSE06-D3(BJ)": -26.5, "rev-vdW-DF2": -23.4, "RPBE": -22.8, "ωB97M-V on a cluster": -30.0}, "spread_in_decades": 6.6}, {"celsius": 250, "log10_per_second": {"r²SCAN+rVV10": -9.7, "HSE06-D3(BJ)": -9.4, "rev-vdW-DF2": -7.7, "RPBE": -7.3, "ωB97M-V on a cluster": -11.4}, "spread_in_decades": 3.7}, {"celsius": 600, "log10_per_second": {"r²SCAN+rVV10": -0.5, "HSE06-D3(BJ)": -0.4, "rev-vdW-DF2": 0.7, "RPBE": 0.9, "ωB97M-V on a cluster": -1.5}, "spread_in_decades": 2.2}]}]}, "notes": ["A separate search over sites and conformers found no product of this equation alone that lies more than 0.05 eV below this path's."], "states": {"about": "All of these are r²SCAN+rVV10's, unless a key names another method. An atom's number is its place in the cell, and a bonded neighbour is any atom within about 1.3 times the sum of the covalent radii, which at a saddle can be a mere contact. Energies count from the surface before the step, with any arriving gas far away. An imaginary wavenumber is from DFT's curvature along a direction that the optimiser's model gave, so its size is roughly a lower limit. Stiff vibrations are the harmonic ones above 1300 cm⁻¹, of the atoms around the reacting bonds alone. A slab's gap and edges are those of the whole thin slab at its k-points, surface states and underside included, so they aren't the material's own. Those points omit Γ, so they can overstate even the slab's gap, and serve only to compare states. Where a molecule has no bound empty level, its LUMO is a state of its box. The dipole is the whole cell's, and is positive where its positive end is on top. Bader's charges are left out where their basins were doubtful, and on a slab with covalent bonds between like atoms, where their signs can mislead. Hirshfeld's are on another scale, and are usually several times smaller. ", "in_order": [{"state": "the surface before the step", "is": "a minimum", "lengths_Å": {"Si55–Ge54": 2.46}, "stiff_vibrations_per_cm": [2058, 2155], "bonded_neighbours_Å": {"Ge54": "H78 1.54, Si43 2.40, Si55 2.46, Ge46 2.44", "Si55": "H79 1.49, Si47 2.35, Si48 2.36, Ge54 2.46"}, "hirshfeld_charges_e": {"Ge54": 0.06, "Si55": 0.07}, "gap_eV": {"r²SCAN+rVV10": 1.68, "HSE06-D3(BJ)": 2.07}, "band_edges_from_the_vacuum_eV": {"r²SCAN+rVV10": {"highest_filled": -5.06, "lowest_empty": -3.38}, "HSE06-D3(BJ)": {"highest_filled": -5.26, "lowest_empty": -3.19}}, "dipole_e_Å": 0.01}, {"state": "the arriving gas", "is": "a molecule of HF", "lengths_Å": {"F81–H82": 0.92}, "stiff_vibrations_per_cm": [4055], "bonded_neighbours_Å": {"F81": "H82 0.92", "H82": "F81 0.92"}, "hirshfeld_charges_e": {"F81": -0.22, "H82": 0.22}, "homo_lumo_gap_eV": {"r²SCAN+rVV10": 9.72, "HSE06-D3(BJ)": 10.73}}, {"state": "the adsorbed complex", "is": "a minimum off the path, the lowest that was found with the gas whole, which may lie at another site", "energy_eV": -0.24, "lengths_Å": {"F81–H82": 0.93, "H82–H80": 1.76, "H82–Ge56": 2.71}, "stiff_vibrations_per_cm": [2058, 2166, 3765], "bonded_neighbours_Å": {"Ge56": "H80 1.57, Si48 2.41, Si51 2.45, Ge41 2.45", "H80": "Ge56 1.57", "F81": "H82 0.93", "H82": "F81 0.93"}, "hirshfeld_charges_e": {"Ge56": 0.06, "H80": -0.06, "F81": -0.18, "H82": 0.15}, "gap_eV": {"r²SCAN+rVV10": 1.68, "HSE06-D3(BJ)": 2.07}, "dipole_e_Å": -0.03}, {"state": "the path's start", "is": "a minimum", "energy_eV": -0.2, "lengths_Å": {"Si55–F81": 3.49, "Ge54–H82": 2.71, "F81–H82": 0.93, "Si55–Ge54": 2.46}}, {"state": "the saddle", "is": "a saddle", "energy_eV": 1.21, "lengths_Å": {"Si55–F81": 2.11, "Ge54–H82": 2.08, "F81–H82": 1.0, "Si55–Ge54": 3.08}, "angles_deg": {"H82–F81–Si55": 85, "Ge54–Si55–F81": 69, "F81–H82–Ge54": 159, "Si55–Ge54–H82": 47}, "imaginary_wavenumber_per_cm": 293, "stiff_vibrations_per_cm": [1962, 2118, 2470], "bonded_neighbours_Å": {"Ge54": "H78 1.56, Si43 2.38, Ge46 2.43", "Si55": "H79 1.50, F81 2.11, Si47 2.34, Si48 2.35", "F81": "H82 1.00, Si55 2.11", "H82": "F81 1.00"}, "hirshfeld_charges_e": {"Ge54": 0.0, "Si55": 0.16, "F81": -0.11, "H82": 0.1}, "gap_eV": {"r²SCAN+rVV10": 1.53, "HSE06-D3(BJ)": 1.94}, "dipole_e_Å": -0.03}, {"state": "the path's end", "is": "a minimum", "energy_eV": -1.17, "lengths_Å": {"Si55–F81": 1.61, "Ge54–H82": 1.53, "F81–H82": 2.42, "Si55–Ge54": 4.28}, "stiff_vibrations_per_cm": [2065, 2141, 2154], "bonded_neighbours_Å": {"Ge54": "H82 1.53, H78 1.54, Si43 2.39, Ge46 2.43", "Si55": "H79 1.49, F81 1.61, Si47 2.35, Si48 2.35", "F81": "Si55 1.61", "H82": "Ge54 1.53"}, "hirshfeld_charges_e": {"Ge54": 0.1, "Si55": 0.23, "F81": -0.19, "H82": -0.05}, "gap_eV": {"r²SCAN+rVV10": 1.71, "HSE06-D3(BJ)": 2.11}, "dipole_e_Å": -0.09}]}, "structures": {"about": "Positions in Å of the reacting groups and the atoms that hold them, with the vacuum along +z. The minima and saddles are r²SCAN+rVV10's. The slab is periodic in its plane, so two bonded atoms may be printed a cell apart.", "the path's start": "Si43 4.10 9.78 13.84; Ge46 1.28 6.97 13.95; Si47 -1.29 9.61 13.94; Si48 1.46 12.36 13.82; Ge54 2.26 8.89 15.10; Si55 0.51 10.61 15.08; H78 2.66 8.56 16.57; H79 0.19 11.02 16.47; F81 0.14 8.25 17.63; H82 1.05 8.39 17.47", "the saddle": "Si43 4.08 9.76 13.86; Ge46 1.31 6.99 13.96; Si47 -1.31 9.58 13.91; Si48 1.48 12.37 13.81; Ge54 2.34 8.81 15.19; Si55 0.14 10.96 15.12; H78 3.03 8.19 16.45; H79 -0.74 11.88 15.91; F81 0.66 10.46 17.10; H82 1.31 9.83 16.68", "the path's end": "Si43 4.12 9.74 13.86; Ge46 1.31 6.95 13.95; Si47 -1.34 9.63 13.93; Si48 1.42 12.40 13.83; Ge54 2.92 8.23 15.26; Si55 -0.13 11.23 15.16; H78 3.95 7.21 15.77; H79 -1.11 12.23 15.67; F81 0.58 10.60 16.46; H82 2.29 8.89 16.48"}, "run_times": ["search for the step's paths with the learned potential PET-MAD and D3(BJ) (82 atoms): 1,331 s on 16 vCPUs (AMD EPYC).", "starts for a second search with the learned potential PET-MAD and D3(BJ) (82 atoms): 287 s on 8 vCPUs (AMD EPYC).", "searches for saddles and their ends with a learned potential, and not DFT (82 atoms): 24 s on one shared H100.", "single points on a second search's paths with the learned potential PET-MAD and D3(BJ) (82 atoms): 23 s on 4 vCPUs (AMD EPYC).", "search for the lowest product with the learned potential PET-MAD and D3(BJ) (82 atoms): 214 s on 16 vCPUs (AMD EPYC).", "first guesses at the step's saddles with the learned potential PET-MAD and D3(BJ) (82 atoms): 259 s on 16 vCPUs (AMD EPYC).", "relaxations with a learned potential, and not DFT (82 atoms): 34 s on one shared H100.", "checks of the proposed structures with the learned potential PET-MAD and D3(BJ) (82 atoms): 15 s on 8 vCPUs (AMD EPYC).", "single points of a molecule or a capped cluster in HSE06-D3(BJ), ωB97M-V, r²SCAN+rVV10, in a triple-zeta basis, in PySCF, 4 runs (23 to 25 atoms): 232 to 282 s each on 16 vCPUs (AMD EPYC).", "single points of a molecule or a capped cluster in HSE06-D3(BJ), ωB97M-V, r²SCAN+rVV10, in a triple-zeta basis, in PySCF (2 atoms): 10 s on 8 vCPUs (AMD EPYC)."]}